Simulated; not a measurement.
{"material": "amorphous La₁O₁.₀₉N₀.₂₇ on monolayer MoTe₂", "family": "amorphous insulators on monolayer channels", "design": {"channel": "MoTe2", "host": "La", "guest": "La", "share": 0.5, "nitrogen": 0.2}, "what": "one periodic stack of amorphous La₁O₁.₀₉N₀.₂₇ and monolayer MoTe₂, with two interfaces", "formula": "La53Mo12H8N15O61Te24", "method": "A stack is periodic, with one perfect trigonal prismatic sheet of 12 formula units between the two faces of a film of the insulator. The film was melted and quenched alone by the learned potential PET-MAD, with every mass set to 25 u, and four hydrogens on each face, which extra anions balance (two H₂O in an oxide). Restraints kept it within 21 Å, the anions apart, and each hydrogen on an anion near its face. That potential, with D3's dispersion, laid the sheet on the film and set the stack's height. Then r²SCAN+rVV10 relaxed its atoms for up to about eight steps at Γ, and r²SCAN at one other k-point lined up the sheet and the film's middle by the potentials at their atoms. The insulator's edges are medians over 6 cells of the glass alone, which PET-MAD quenched and r²SCAN relaxed. They are from PBE0 with 1/ε∞ of exact exchange, in one snapshot of PET-MAD's zero-point and 300 K vibrations. The sheet is cut from the 2H crystal, as r²SCAN+rVV10 relaxes that. Its edges are the free sheet's in HSE06, each moved as spin–orbit coupling moves r²SCAN's. The code is our DFT code, but for the crystal, the spin–orbit shifts and the glass's ε∞, which are VASP's.", "check_against_measurements": {"summary": "This method failed its check, against 20 barriers for holes by photoemission on MoS₂ and WS₂ of one or more layers. A change of insulator was 1.31 eV off (root mean square), where 0.5 was allowed and predicting no change gives 1.28. The values were 1.0 eV off, and the worst, one each of TiO₂ and ZnO, 2.5 eV. Three changes of channel on silica were 0.95 eV off, against 0.57. Six conduction edges by internal photoemission were from 0.4 eV too low to 1.4 eV too high. These figures are from before hydrogen was tethered to the anions in the melt. The channel's gap, which the barrier for electrons subtracts, is unchecked, as are the density, the permittivity and the bonds.", "properties": {}}, "caveats": ["The barriers rest on the dipoles of the film's faces, which the potential and the assumed amount of hydrogen set, and the standard errors leave that out. The potential feels no long-range field, and nothing keeps a film unpolarised. So a stack's barriers are for the film's middle, between faces whose own can differ by 2 eV. An insulator that is grown on a sheet may meet it quite differently, and its screening of the sheet's gap isn't included.", "A stack has a gap if r²SCAN gives it over 0.3 eV at its one k-point. The others are averaged in, and the mean is unsound if they are the majority.", "By our own rule, a cell is partly crystallised if its cations' strongest Bragg peak is over half a perfect crystal's. Glassy ones have 0.15 to 0.4 of it, and some lie between.", "The hybrid's gaps of these glasses can miss those of real films by about 2 eV either way. Silica's is 9.9 eV against a measured 8.9 (Afanas'ev and Stesmans, 2000).", "The quick quench leaves defects in some films, such as molecules of water, or silicon with under four anions."], "this_stack": {"electron_barrier_ev": null, "hole_barrier_ev": null, "r2scan_gap_at_one_k_point_ev": 0.008}, "mean_of_all_stacks": {"electron_barrier_ev": null, "hole_barrier_ev": null, "percent_with_a_gap": 0.0}, "partly_crystallised": false, "strongest_bragg_peak_of_the_cations": 0.221, "closest_pair_across_without_hydrogen": {"atoms": "Te–La", "angstrom": 3.42}, "hydrogens_on_no_anion": 0, "oxygens_with_two_or_more_hydrogens": 0, "quench_ps": 14.4, "structure_from_learned_potential": {"lattice_angstrom": [[12.271, 0.0, 0.0], [-6.135, 10.627, 0.0], [0.0, 0.0, 26.907]], "sites_fractional": [["Mo", 0.2084, 0.7003, 0.0666], ["Te", 0.8724, 0.3672, 0.0003], ["Te", 0.8708, 0.3661, 0.1348], ["Mo", 0.3725, 0.033, 0.0646], ["Te", 0.0367, 0.6953, 0.0017], ["Te", 0.0388, 0.7014, 0.132], ["Mo", 0.2021, 0.1991, 0.0658], ["Te", 0.8707, 0.8689, 0.9998], ["Te", 0.8736, 0.869, 0.1316], ["Mo", 0.3668, 0.5318, 0.068], ["Te", 0.0377, 0.2021, 0.9996], ["Te", 0.0382, 0.2005, 0.1338], ["Mo", 0.5412, 0.8699, 0.0653], ["Te", 0.2036, 0.5304, 0.0004], ["Te", 0.2043, 0.5354, 0.1356], ["Mo", 0.5409, 0.3682, 0.0676], ["Te", 0.2055, 0.0343, 0.9975], ["Te", 0.2055, 0.0328, 0.1304], ["Mo", 0.7068, 0.698, 0.0667], ["Te", 0.3711, 0.3671, 0.0012], ["Te", 0.3709, 0.366, 0.1327], ["Mo", 0.8726, 0.0366, 0.0666], ["Te", 0.5353, 0.695, 0.002], ["Te", 0.5392, 0.7015, 0.1321], ["Mo", 0.706, 0.2004, 0.0672], ["Te", 0.3726, 0.8654, 0.998], ["Te", 0.377, 0.87, 0.1308], ["Mo", 0.8675, 0.5304, 0.0677], ["Te", 0.5405, 0.2015, 1.0], ["Te", 0.5378, 0.1984, 0.1327], ["Mo", 0.0382, 0.8677, 0.0649], ["Te", 0.7039, 0.5304, 0.9996], ["Te", 0.7057, 0.5345, 0.1356], ["Mo", 0.0391, 0.368, 0.0679], ["Te", 0.7076, 0.0369, 0.9995], ["Te", 0.7051, 0.0328, 0.1338], ["La", 0.9703, 0.1085, 0.5706], ["O", 0.379, 0.2714, 0.6377], ["O", 0.3309, 0.6418, 0.6374], ["La", 0.4283, 0.5977, 0.4863], ["O", 0.703, 0.3031, 0.5657], ["La", 0.2512, 0.0658, 0.5913], ["O", 0.145, 0.1116, 0.5281], ["O", 0.5501, 0.7374, 0.4238], ["La", 0.3193, 0.121, 0.8306], ["O", 0.5231, 0.7013, 0.8442], ["La", 0.3052, 0.2661, 0.4786], ["O", 0.8165, 0.578, 0.5829], ["La", 0.1018, 0.4442, 0.533], ["La", 0.5759, 0.3813, 0.5931], ["La", 0.0695, 0.4765, 0.8354], ["O", 0.7278, 0.8117, 0.7229], ["O", 0.4197, 0.204, 0.4273], ["O", 0.835, 0.1092, 0.5162], ["O", 0.5751, 0.0486, 0.7596], ["La", 0.425, 0.5023, 0.8106], ["O", 0.6656, 0.5607, 0.7934], ["La", 0.0429, 0.7483, 0.613], ["O", 0.7088, 0.3518, 0.2735], ["La", 0.7104, 0.1256, 0.5964], ["N", 0.2329, 0.8758, 0.5623], ["La", 0.9158, 0.3556, 0.3012], ["La", 0.9753, 0.2564, 0.6917], ["La", 0.0372, 0.9396, 0.4713], ["La", 0.2187, 0.5815, 0.712], ["O", 0.9631, 0.6926, 0.4615], ["N", 0.9785, 0.3101, 0.5994], ["La", 0.0609, 0.7237, 0.3771], ["O", 0.2935, 0.4132, 0.5377], ["O", 0.2004, 0.3826, 0.6812], ["La", 0.8294, 0.7829, 0.8013], ["O", 0.1394, 0.4158, 0.3022], ["La", 0.2711, 0.071, 0.3658], ["La", 0.8313, 0.4986, 0.4993], ["O", 0.0303, 0.583, 0.5534], ["N", 0.9136, 0.7368, 0.7228], ["O", 0.4401, 0.6741, 0.3089], ["N", 0.5625, 0.7564, 0.5437], ["O", 0.1839, 0.94, 0.673], ["La", 0.4434, 0.5027, 0.3447], ["N", 0.5348, 0.9767, 0.6482], ["La", 0.7225, 0.4787, 0.8568], ["N", 0.7437, 0.3394, 0.8017], ["O", 0.9993, 0.578, 0.3079], ["La", 0.3905, 0.9728, 0.7026], ["La", 0.6291, 0.7944, 0.2651], ["La", 0.6025, 0.3006, 0.371], ["O", 0.0654, 0.9497, 0.8129], ["La", 0.1185, 0.8328, 0.7559], ["La", 0.7384, 0.7203, 0.5612], ["La", 0.1, 0.8981, 0.2454], ["La", 0.4213, 0.8155, 0.5831], ["O", 0.3939, 0.1504, 0.7515], ["O", 0.1949, 0.9085, 0.432], ["O", 0.0561, 0.0809, 0.2742], ["O", 0.6874, 0.3062, 0.4548], ["O", 0.5769, 0.9566, 0.8693], ["O", 0.1062, 0.8951, 0.3274], ["O", 0.8763, 0.7397, 0.3656], ["O", 0.4414, 0.4846, 0.7277], ["O", 0.2705, 0.7458, 0.365], ["La", 0.0161, 0.1261, 0.8086], ["La", 0.6546, 0.5981, 0.7025], ["O", 0.2881, 0.6558, 0.5123], ["O", 0.6573, 0.5593, 0.4978], ["La", 0.3577, 0.4777, 0.6205], ["N", 0.1052, 0.0963, 0.4089], ["La", 0.7816, 0.5865, 0.2982], ["O", 0.9236, 0.207, 0.3584], ["O", 0.839, 0.0463, 0.6454], ["La", 0.5093, 0.8745, 0.3651], ["La", 0.6779, 0.9682, 0.7099], ["La", 0.1779, 0.7538, 0.4924], ["O", 0.7082, 0.8649, 0.3404], ["O", 0.0672, 0.125, 0.7194], ["N", 0.8508, 0.7949, 0.263], ["O", 0.3164, 0.4273, 0.4217], ["O", 0.8198, 0.8502, 0.4807], ["O", 0.3059, 0.2868, 0.3265], ["La", 0.8801, 0.4351, 0.6227], ["O", 0.4657, 0.0874, 0.3349], ["N", 0.2538, 0.8287, 0.2465], ["O", 0.5738, 0.5555, 0.2625], ["O", 0.0431, 0.6015, 0.6735], ["La", 0.3764, 0.7934, 0.8313], ["La", 0.7431, 0.1425, 0.827], ["O", 0.2541, 0.2621, 0.8063], ["O", 0.6117, 0.0379, 0.4267], ["La", 0.6243, 0.254, 0.7313], ["N", 0.8344, 0.7028, 0.883], ["La", 0.2296, 0.2354, 0.2494], ["O", 0.9722, 0.4145, 0.4681], ["O", 0.8463, 0.1187, 0.7583], ["La", 0.1337, 0.288, 0.3723], ["O", 0.696, 0.4342, 0.6794], ["La", 0.2338, 0.6431, 0.2926], ["O", 0.2907, 0.0926, 0.2531], ["O", 0.2694, 0.9154, 0.8345], ["N", 0.9967, 0.6392, 0.8139], ["O", 0.2971, 0.7898, 0.7456], ["La", 0.0764, 0.7789, 0.8797], ["O", 0.0256, 0.4337, 0.7495], ["O", 0.774, 0.2505, 0.6759], ["O", 0.8086, 0.3516, 0.3659], ["O", 0.8192, 0.9567, 0.8382], ["La", 0.9404, 0.9269, 0.6804], ["O", 0.5586, 0.0017, 0.5358], ["N", 0.196, 0.6714, 0.886], ["La", 0.9234, 0.9485, 0.3369], ["O", 0.275, 0.5643, 0.7986], ["La", 0.8937, 0.5271, 0.7423], ["O", 0.4207, 0.2159, 0.5386], ["La", 0.6666, 0.9206, 0.4842], ["La", 0.8277, 0.23, 0.4302], ["O", 0.5544, 0.9308, 0.2794], ["N", 0.486, 0.3244, 0.8788], ["La", 0.6663, 0.8476, 0.8927], ["O", 0.5784, 0.5656, 0.6202], ["N", 0.961, 0.8958, 0.5957], ["N", 0.6289, 0.507, 0.3623], ["La", 0.2847, 0.2591, 0.7155], ["La", 0.5192, 0.1345, 0.4872], ["La", 0.4503, 0.0314, 0.2555], ["La", 0.7178, 0.6778, 0.4228], ["O", 0.9605, 0.2579, 0.851], ["H", 0.2527, 0.7937, 0.2118], ["H", 0.8443, 0.8024, 0.2253], ["H", 0.5582, 0.5318, 0.228], ["H", 0.6784, 0.3433, 0.2399], ["H", 0.8133, 0.7086, 0.9193], ["H", 0.5146, 0.2832, 0.9051], ["H", 0.4339, 0.3498, 0.9006], ["H", 0.2353, 0.6654, 0.9186]]}, "structure_after_r2scan": {"lattice_angstrom": [[12.271, 0.0, 0.0], [-6.135, 10.627, 0.0], [0.0, 0.0, 26.907]], "sites_fractional": [["Mo", 0.2541, 0.704, 0.0668], ["Te", 0.9091, 0.3638, 0.9982], ["Te", 0.9088, 0.3637, 0.1374], ["Mo", 0.3986, 0.0184, 0.0656], ["Te", 0.0709, 0.6934, 0.0044], ["Te", 0.0699, 0.6968, 0.1281], ["Mo", 0.2479, 0.2013, 0.0665], ["Te", 0.9039, 0.8677, 0.9988], ["Te", 0.9076, 0.8683, 0.1305], ["Mo", 0.3988, 0.5247, 0.0695], ["Te", 0.0791, 0.205, 0.0006], ["Te", 0.0777, 0.202, 0.1321], ["Mo", 0.5717, 0.8807, 0.0663], ["Te", 0.2425, 0.5326, 0.0005], ["Te", 0.24, 0.5354, 0.1364], ["Mo", 0.5761, 0.3773, 0.0689], ["Te", 0.2432, 0.0349, 0.9969], ["Te", 0.241, 0.0313, 0.1319], ["Mo", 0.7533, 0.6848, 0.0667], ["Te", 0.4093, 0.3706, 0.001], ["Te", 0.4062, 0.3653, 0.1368], ["Mo", 0.9084, 0.0391, 0.0664], ["Te", 0.5778, 0.6982, 0.0077], ["Te", 0.5819, 0.7046, 0.1286], ["Mo", 0.7539, 0.201, 0.068], ["Te", 0.406, 0.8637, 0.9951], ["Te", 0.4083, 0.8664, 0.1365], ["Mo", 0.8912, 0.5134, 0.0676], ["Te", 0.5767, 0.2003, 0.005], ["Te", 0.5742, 0.1968, 0.1296], ["Mo", 0.0751, 0.8747, 0.0644], ["Te", 0.739, 0.5226, 0.9968], ["Te", 0.742, 0.5286, 0.1393], ["Mo", 0.0739, 0.371, 0.0678], ["Te", 0.7449, 0.0383, 0.9991], ["Te", 0.7437, 0.0329, 0.1355], ["La", 0.9506, 0.0899, 0.5671], ["O", 0.3737, 0.2644, 0.6358], ["O", 0.3246, 0.6397, 0.6379], ["La", 0.4306, 0.5893, 0.4923], ["O", 0.7051, 0.3109, 0.5684], ["La", 0.2467, 0.0648, 0.5896], ["O", 0.1333, 0.1057, 0.5279], ["O", 0.5544, 0.6958, 0.4227], ["La", 0.3298, 0.1217, 0.8307], ["O", 0.5172, 0.7005, 0.8453], ["La", 0.2928, 0.2634, 0.4767], ["O", 0.8173, 0.5796, 0.5823], ["La", 0.1027, 0.4386, 0.5358], ["La", 0.5629, 0.3821, 0.5786], ["La", 0.0649, 0.4693, 0.8369], ["O", 0.7182, 0.8043, 0.721], ["O", 0.4097, 0.213, 0.4216], ["O", 0.8113, 0.0939, 0.513], ["O", 0.5633, 0.0324, 0.7596], ["La", 0.4204, 0.4991, 0.8104], ["O", 0.6491, 0.5548, 0.7962], ["La", 0.0413, 0.7457, 0.6128], ["O", 0.7048, 0.3718, 0.2765], ["La", 0.6972, 0.1222, 0.5897], ["N", 0.2264, 0.8688, 0.5613], ["La", 0.9047, 0.3644, 0.3031], ["La", 0.9687, 0.2482, 0.6905], ["La", 0.0334, 0.9468, 0.467], ["La", 0.2111, 0.5764, 0.7126], ["O", 0.9479, 0.6762, 0.4571], ["N", 0.9701, 0.2978, 0.5977], ["La", 0.0575, 0.7467, 0.3727], ["O", 0.2945, 0.4085, 0.542], ["O", 0.1919, 0.3756, 0.6819], ["La", 0.8125, 0.7791, 0.8031], ["O", 0.1283, 0.422, 0.2958], ["La", 0.2629, 0.1038, 0.3574], ["La", 0.8346, 0.4807, 0.4993], ["O", 0.0242, 0.5724, 0.552], ["N", 0.9025, 0.7315, 0.729], ["O", 0.4242, 0.6902, 0.3058], ["N", 0.5659, 0.7654, 0.5451], ["O", 0.169, 0.9345, 0.6749], ["La", 0.4498, 0.5395, 0.3548], ["N", 0.5251, 0.9795, 0.6461], ["La", 0.7234, 0.4743, 0.8547], ["N", 0.7281, 0.3286, 0.7989], ["O", 0.9955, 0.5893, 0.3071], ["La", 0.3795, 0.9633, 0.7018], ["La", 0.6096, 0.8065, 0.2601], ["La", 0.5985, 0.3091, 0.3706], ["O", 0.0403, 0.934, 0.8141], ["La", 0.1102, 0.8351, 0.7566], ["La", 0.7356, 0.72, 0.565], ["La", 0.0836, 0.9371, 0.2451], ["La", 0.4118, 0.8132, 0.5817], ["O", 0.3876, 0.1417, 0.7497], ["O", 0.1938, 0.915, 0.434], ["O", 0.0426, 0.1091, 0.2756], ["O", 0.6684, 0.2874, 0.4567], ["O", 0.5664, 0.9553, 0.8718], ["O", 0.0922, 0.9202, 0.3259], ["O", 0.8655, 0.7631, 0.3663], ["O", 0.4327, 0.476, 0.727], ["O", 0.2562, 0.7593, 0.3565], ["La", 0.0112, 0.1202, 0.8098], ["La", 0.6483, 0.588, 0.7031], ["O", 0.2846, 0.6544, 0.5119], ["O", 0.6214, 0.5348, 0.5084], ["La", 0.3552, 0.4743, 0.625], ["N", 0.1079, 0.1239, 0.4124], ["La", 0.7706, 0.6092, 0.2989], ["O", 0.911, 0.2024, 0.3572], ["O", 0.8342, 0.039, 0.6444], ["La", 0.489, 0.9062, 0.3518], ["La", 0.6694, 0.9622, 0.7059], ["La", 0.1672, 0.7463, 0.4912], ["O", 0.6835, 0.8977, 0.3327], ["O", 0.0629, 0.1195, 0.7215], ["N", 0.8358, 0.8232, 0.2631], ["O", 0.3052, 0.4383, 0.4276], ["O", 0.8151, 0.8478, 0.4844], ["O", 0.2936, 0.3173, 0.3318], ["La", 0.8691, 0.4336, 0.6248], ["O", 0.4526, 0.0883, 0.3308], ["N", 0.2336, 0.8552, 0.2389], ["O", 0.5668, 0.5783, 0.2638], ["O", 0.0408, 0.6047, 0.6756], ["La", 0.3698, 0.7926, 0.8303], ["La", 0.7338, 0.1327, 0.8249], ["O", 0.2551, 0.2544, 0.8084], ["O", 0.5901, 0.0255, 0.4225], ["La", 0.617, 0.2432, 0.7257], ["N", 0.8193, 0.6975, 0.8882], ["La", 0.2111, 0.282, 0.2563], ["O", 0.9648, 0.3926, 0.4707], ["O", 0.8384, 0.1086, 0.7572], ["La", 0.1229, 0.3119, 0.3787], ["O", 0.7113, 0.4393, 0.6853], ["La", 0.2187, 0.6559, 0.2861], ["O", 0.2782, 0.1274, 0.2574], ["O", 0.2544, 0.9078, 0.835], ["N", 0.9695, 0.613, 0.8244], ["O", 0.2836, 0.7817, 0.7473], ["La", 0.0636, 0.7672, 0.8816], ["O", 0.0186, 0.4273, 0.7508], ["O", 0.767, 0.2402, 0.6729], ["O", 0.8059, 0.3582, 0.3706], ["O", 0.8084, 0.9586, 0.8416], ["La", 0.9361, 0.9234, 0.6814], ["O", 0.5418, 0.9948, 0.5299], ["N", 0.1923, 0.6708, 0.891], ["La", 0.8985, 0.9727, 0.3368], ["O", 0.2703, 0.5615, 0.8004], ["La", 0.8909, 0.5238, 0.7446], ["O", 0.4076, 0.2008, 0.5334], ["La", 0.6511, 0.9063, 0.4791], ["La", 0.8075, 0.2148, 0.4303], ["O", 0.5289, 0.9448, 0.265], ["N", 0.4916, 0.3101, 0.8825], ["La", 0.6548, 0.8463, 0.8947], ["O", 0.5752, 0.5608, 0.621], ["N", 0.9551, 0.891, 0.5975], ["N", 0.628, 0.5138, 0.3639], ["La", 0.28, 0.2499, 0.7153], ["La", 0.479, 0.1015, 0.4763], ["La", 0.4285, 0.0524, 0.2478], ["La", 0.7279, 0.6598, 0.4311], ["O", 0.9551, 0.2533, 0.8507], ["H", 0.2054, 0.7952, 0.209], ["H", 0.8286, 0.8331, 0.2254], ["H", 0.5317, 0.524, 0.2351], ["H", 0.6712, 0.3584, 0.2433], ["H", 0.7666, 0.683, 0.9198], ["H", 0.5233, 0.2748, 0.91], ["H", 0.4367, 0.3353, 0.9023], ["H", 0.2342, 0.6383, 0.9154]]}, "definitions": "The barrier for holes is the channel's valence edge less the insulator's, and that for electrons is the insulator's conduction edge less the channel's. By our own rule, the glass's valence edge passes over one filled level for every 20 anions, which in oxides usually puts it 0.2 to 0.7 eV under the highest, and with nitrogen can put it further. Its conduction edge passes over up to as many empty levels that are spread over fewer than ten atoms.", "notes_on_the_results": {"why_null": "Most of this design's stacks have no gap, so charge can cross their interfaces and pin the line-up. The mean barriers are left null, as are those of each stack with no gap."}, "run_times": ["r²SCAN and HSE06 on the channel in our DFT code, 2 runs (3 to 12 atoms): 17 to 235 s each on 16 vCPUs (AMD EPYC, Intel Xeon).", "melt, quench and vibrations of the glass with PET-MAD, 6 runs (92 atoms): 1,346 to 2,414 s each on 4 vCPUs (AMD EPYC).", "r²SCAN relaxation of the glass in our DFT code, 6 runs (92 atoms): 142 to 926 s each on 16 vCPUs (AMD EPYC, Intel Xeon).", "levels of the glass in our DFT code, once with HSE06 and twice with dielectric-dependent PBE0, 6 runs (92 atoms): 283 to 610 s each on 16 vCPUs (AMD EPYC, Intel Xeon).", "melt and quench of the film with PET-MAD, 16 runs (137 atoms): 1,112 to 4,088 s each on 4 vCPUs (AMD EPYC, Intel Xeon).", "relaxation of the sheet on the film with PET-MAD and D3, 16 runs (173 atoms): 159 to 730 s each on 4 vCPUs (AMD EPYC).", "r²SCAN+rVV10 relaxation of the stack in our DFT code, 16 runs (173 atoms): 170 to 827 s each on 16 vCPUs (AMD EPYC, Intel Xeon)."]}